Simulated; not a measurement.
{"formula": "NaCoF3", "space_group": "Pnma", "property": "band gap and magnetic moments under pressure", "method": {"name": "r²SCAN+U (U = 2.3 eV on Co), from cells of slightly less and more volume with the shape and atoms relaxed, at 0 K", "program": "dft", "known_error": "In our tests of r²SCAN on nine mostly stiff crystals without moments, the gap's dE/d ln V was on average 1.0 eV from the measured one and its dE/dP 7 meV per GPa, though a soft crystal's error per GPa can be many times that, and those tests say nothing of a magnet's slopes."}, "notes": ["The remaining notes are on the crystal's structure and ground state.", "In our tests on five chlorides and bromides, the gap in r²SCAN with a U was up to 1.5 eV too narrow. We have tested no fluoride, whose gap may be several eV too narrow.", "r²SCAN+U can choose the wrong magnetic order, or give one to a crystal that really has none."], "values": {"gap_slope_with_pressure_meV_per_GPa": -14.9, "gap_slope_with_log_volume_eV": 1.13, "least_direct_gap_slope_with_log_volume_eV": 1.16, "log_moment_slope_with_log_volume": 0.04, "hydrostatic_bulk_modulus_GPa": 75.9}, "structure": {"cell": {"a": 5.612, "b": 7.722, "c": 5.406}, "sites": [["Na", "4c", 0.0615, 0.25, 0.4858], ["Co", "4a", 0, 0, 0], ["F", "4c", 0.4549, 0.25, 0.6135], ["F", "8d", 0.1971, 0.5568, 0.6931]], "relaxed_in": "r²SCAN+U (U = 2.3 eV on Co)", "starting_structure": "a measured one from the Crystallography Open Database"}, "ground_state": {"method": "r²SCAN+U", "program": "dft", "energy_above_hull_meV_per_atom": 0, "band_gap_eV": 3.82, "magnetic_order": "antiferromagnetic"}, "notes_on_the_results": {"notes": ["With 2% less and more volume (steps of 0.02 in ln V), and the shape and atoms relaxed, in the same magnetic order, the pressure changes by +1.58 and −1.46 GPa, which is a bulk modulus of 75.9 GPa. Each 1% of volume changes a by 0.23%, b by 0.37% and c by 0.40%.", "The r²SCAN+U gap changes by −23 meV when squeezed and by +22 meV when stretched, so dE/d ln V is 1.13 eV and dE/dP is −14.9 meV per GPa.", "The least direct gap changes by −24 meV when squeezed and by +23 meV when stretched, so its dE/d ln V is 1.16 eV and its dE/dP is −15.3 meV per GPa.", "The integral of the spin density's size, which is 0.58 μB per atom, changes by −0.07% when squeezed and by +0.07% when stretched, so d ln m/d ln V is 0.04."]}, "run_times": {"this_property": ["r²SCAN+U relaxation in a fixed cell, 6 runs (20 atoms, 180 k-points, spin-polarised): from 37 s (1 step) to 1.7 min (5 steps) on 16 vCPUs (AMD EPYC), summing to 6.5 min.", "r²SCAN+U single point with band energies, 3 runs (20 atoms, 180 k-points, spin-polarised): from 35 s (bands at 80 k-points) to 60 s (bands at 76 k-points) on 16 vCPUs, summing to 2.2 min.", "Together these used 2.3 vCPU-hours."]}}